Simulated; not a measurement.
{"formula": "Li6Sr3Nb2O11", "space_group": "Pmma", "property": "relaxed structure and formation energy", "method": {"name": "r²SCAN", "program": "dft", "known_error": "On oxides and halides in our tests, it missed measured formation enthalpies by 0.07 eV per atom and volumes by 1% on average. Its competing phases and elements may have used one too. Put on one zero, their energies agreed within 0.13 meV per atom in nine of ten, but about one magnetic run in fifty ended in another state."}, "notes": ["A learned potential took the relaxation's first steps, and DFT finished it. No distortion of lower symmetry was looked for, except any that an order of spins or orbitals brings, so the crystal may be unstable against one.", "The hull is built from a list of measured and predicted phases of these elements, in the same method. Most of those were relaxed by a learned potential and then loosely by DFT, which in a few left the potential's cell as it was.", "In our tests the cohesive energies of 22 transition metals missed by 0.4 eV per atom on average, and a compound carries its elements' errors in proportion.", "A label such as Li1 counts that element's sites, in the structure's order.", "The formation energy is relative to bcc Li, fcc Sr (ferromagnetic in r²SCAN, unlike the real metal; the moments lower that metal by about 8 meV per Sr atom), bcc Nb and O₂ molecules.", "Our list of phases has no other structure of this formula, so none was compared.", "In a wide-gap oxide of Ti, V, Nb, Ta, Mo or W, the gap in r²SCAN is typically 0 to 15% below the measured edge of absorption, by our tests."], "structure": {"cell": {"a": 10.56, "b": 8.325, "c": 5.815}, "sites": [["Li", "4g", 0, 0.3557, 0], ["Li", "4k", 0.25, 0.1459, 0.1498], ["Li", "4k", 0.25, 0.3153, 0.7808], ["Sr", "2e", 0.25, 0, 0.6176], ["Sr", "4h", 0, 0.2635, 0.5], ["Nb", "2a", 0, 0, 0], ["Nb", "2f", 0.25, 0.5, 0.2615], ["O", "2f", 0.25, 0.5, 0.9427], ["O", "4i", 0.1069, 0, 0.2815], ["O", "4j", 0.0604, 0.5, 0.2509], ["O", "4k", 0.25, 0.3012, 0.43], ["O", "8l", 0.1108, 0.1743, 0.8684]], "relaxed_in": "r²SCAN", "before_relaxation": {"source": "a measured one from the Crystallography Open Database", "space_group": "Pmma", "cell": {"a": 10.583, "b": 8.31, "c": 5.828}, "sites": [["Li", "4g", 0, 0.3527, 0], ["Li", "4k", 0.25, 0.1483, 0.1449], ["Li", "4k", 0.25, 0.3117, 0.7792], ["Sr", "2e", 0.25, 0, 0.6172], ["Sr", "4h", 0, 0.2606, 0.5], ["Nb", "2a", 0, 0, 0], ["Nb", "2f", 0.25, 0.5, 0.264], ["O", "2f", 0.25, 0.5, 0.9419], ["O", "4i", 0.1062, 0, 0.2825], ["O", "4j", 0.0601, 0.5, 0.2509], ["O", "4k", 0.25, 0.3029, 0.4303], ["O", "8l", 0.1106, 0.1731, 0.8688]]}}, "values": {"formation_energy_eV_per_atom": -2.749, "energy_above_hull_meV_per_atom": 0, "cohesive_energy_eV_per_atom": 5.43, "band_gap_eV": 4.11, "gap_is_direct": false, "least_direct_gap_eV": 4.18, "density_g_per_cm3": 4.33, "volume_Å3_per_atom": 11.62, "magnetic_order": "none", "dimensions_of_bonding": 3, "is_polar": false, "nearest_neighbours_Å": {"Li–O": 1.8, "Nb–O": 1.85, "Sr–O": 2.47}, "neighbours": {"Li1": "4 O (2 at 1.99 and 2 at 2.06 Å) [LiO₄, with angles of 86, 106, 111 and 122°]", "Li2": "5 O (3 at 2.08 and 2 at 2.21 Å) [distorted LiO₅ square pyramid]", "Li3": "4 O (1 at 1.80, 2 at 1.95 and 1 at 2.04 Å) [LiO₄ tetrahedron, uneven bonds, angles 98 to 125°]", "Sr1": "8 O (2 at 2.47, 4 at 2.53 and 2 at 2.73 Å)", "Sr2": "8 O at 2.53 to 2.78 Å", "Nb1": "6 O (2 at 1.99 and 4 at 2.02 Å) [NbO₆ octahedron]", "Nb2": "5 O (1 at 1.85, 2 at 1.92 and 2 at 2.00 Å) [NbO₅ trigonal bipyramid]", "O1": "2 Li at 1.80 Å and 1 Nb at 1.85 Å", "O2": "1 Nb at 1.99 Å, 2 Li at 2.08 Å and 3 Sr (1 at 2.47 and 2 at 2.78 Å)", "O3": "2 Li at 1.99 Å, 1 Nb at 2.00 Å and 2 Sr at 2.53 Å", "O4": "1 Nb at 1.92 Å, 2 Li at 2.04 and 2.08 Å and 3 Sr (2 at 2.69 and 1 at 2.73 Å)", "O5": "3 Li (1 at 1.95, 1 at 2.06 and 1 at 2.21 Å), 1 Nb at 2.02 Å and 2 Sr at 2.53 and 2.55 Å"}, "shortest_distances_of_other_pairs_Å": {"Li–Li": 2.4, "Li–Sr": 2.79, "Li–Nb": 2.96, "Sr–Nb": 3.45, "Sr–Sr": 3.5}, "lowest_mixture_of_other_formulas": [{"formula": "LiSr3NbO6", "space_group": "R-3c", "share_of_atoms": 0.5, "formation_energy_eV_per_atom": -3.011, "structure_is_from": "the Materials Project"}, {"formula": "Li8Nb2O9", "space_group": "P-1", "share_of_atoms": 0.432, "formation_energy_eV_per_atom": -2.539, "structure_is_from": "the Materials Project"}, {"formula": "Li2O", "space_group": "Fm-3m", "share_of_atoms": 0.068, "formation_energy_eV_per_atom": -1.982, "structure_is_from": "the Materials Project"}], "energy_above_that_mixture_meV_per_atom": -12}, "measured": ["Measured at 298 K: a = 10.583 Å, b = 8.310 Å and c = 5.828 Å (Bharathy et al., Inorganic Chemistry, 2008; COD 4306194). The relaxed volume is 0.3% smaller. In the measured cell, the relaxed fractional coordinates put every atom within 0.04 Å of its measured place.", "Measured: volume 11.65 Å³/atom (298 K, diffraction)."], "notes_on_the_results": {"notes": ["Through its 4 O, Li1 shares edges with 1 Li, 2 Sr and 1 Nb, and corners with 4 Li (Li–O–Li 95 to 100°), 4 Sr and 2 Nb. Through its 5 O, Li2 shares a face with 1 Sr, edges with 2 Li, 3 Sr and 2 Nb, and corners with 3 Li (Li–O–Li 100 to 145°), 4 Sr and 1 Nb. Through its 4 O, Li3 shares a face with 1 Sr, edges with 1 Li and 2 Sr, and corners with 4 Li (Li–O–Li 95 to 145°) and 4 Nb. Through its 8 O, Sr1 shares faces with 4 Li and 4 Sr, edges with 2 Li and 2 Nb, and corners with 4 Li and 4 Nb. Through its 8 O, Sr2 shares faces with 2 Sr, edges with 6 Li, 2 Sr and 4 Nb, and corners with 6 Li and 2 Sr. Through its 6 O, Nb1 shares edges with 6 Li and 6 Sr, and corners with 4 Li and 2 Sr. Through its 5 O, Nb2 shares edges with 4 Sr, and corners with 10 Li and 2 Sr.", "The relaxed crystal is itself among the listed phases, one from the Materials Project, and the Materials Project or the COD lists a sample in its space group.", "No moments survive from a start with parallel spins.", "The band gap is indirect, from Γ to the zone-boundary point k = (0, 0, 0.5). The least direct gap lies at Γ. Here k is in the reciprocal axes of the conventional cell."]}, "run_times": {"relaxation_and_ground_state": ["The learned potential PET-MAD, first guess at the structure, which DFT may not use (44 atoms): 14 s on 4 vCPUs (AMD EPYC).", "r²SCAN single point, 2 runs (44 atoms): 14 s (24 k-points, spin-polarised) and 18 s (90 k-points) on 16 vCPUs (AMD EPYC).", "r²SCAN relaxation (44 atoms, 24 k-points, 5 steps): 20 s on 16 vCPUs (AMD EPYC).", "r²SCAN single point with band energies, 2 runs (44 atoms, 24 k-points): 10 s (bands at 8 k-points) and 25 s (bands at 59 k-points) on 16 vCPUs (AMD EPYC).", "Together these used 24 vCPU-minutes."]}}